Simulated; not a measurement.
{"formula": "RbCaCoH6", "space_group": "F-43m", "property": "Bader charges", "method": {"name": "r²SCAN, with Bader's analysis of the density", "program": "our DFT code", "known_error": "In our tests on over 100 crystals, our DFT code's and VASP's mean charges of an element differed by 0.01 e in the median, and by about 0.3 e at most, in perchlorates, where our DFT code's match a calculation with all the electrons."}, "notes": ["A Bader charge is not an oxidation state: in a salt it's usually smaller, and in an alloy it also counts how the atoms share the space.", "Our own script averages the atoms' charges, and gives any maximum of the density on a bond between two like atoms of a non-metal or metalloid to those atoms.", "The remaining notes are on the crystal's structure and ground state.", "The gap in r²SCAN is typically 20 to 30% too narrow, by our tests."], "values": {"mean_charges_e": {"Rb": 0.74, "Ca": 1.6, "Co": 0.4, "H": -0.46}, "mean_basin_volumes_Å3": {"Rb": 22.1, "Ca": 15.3, "Co": 11.2, "H": 9.7}}, "structure": {"cell": {"a": 7.528}, "sites": [["Rb", "4a", 0, 0, 0], ["Ca", "4b", 0.5, 0.5, 0.5], ["Co", "4c", 0.25, 0.25, 0.25], ["H", "24g", 0.0446, 0.25, 0.25]], "relaxed_in": "r²SCAN", "starting_structure": "a calculated one, made by putting other elements into a structure from the Materials Project or the Crystallography Open Database and relaxing it with the learned potential PET-OMat"}, "ground_state": {"method": "r²SCAN", "program": "our DFT code", "energy_above_hull_meV_per_atom": 51, "magnetic_order": "none"}, "run_times": {"this_property": ["Our DFT code, r²SCAN single point with Bader charges (9 atoms, 7×7×7 k-mesh): 5 s on 4 vCPUs (Intel Xeon)."]}}